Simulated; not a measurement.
{"formula": "CrZrSbO6", "space_group": "P4_2nm", "property": "effective masses", "method": {"name": "r²SCAN+U without spin–orbit coupling or phonons, as the bare bands' conductivity masses, averaged over each edge's carriers at 300 K", "program": "The DFT code and BoltzTraP2 26.3.1"}, "notes": ["A carrier's mass is the harmonic mean over directions.", "The distance to the next band is the least at one k-point, among the states within 0.1 eV of the edge.", "The moments are held in their order, which a real crystal may have lost at 300 K. Another order, even of nearly the same energy, can halve or double a heavy mass.", "These masses can depend strongly on the U, and with the same U two codes differed by a quarter in one of our tests. Real carriers in such a crystal may hop as small polarons, which are left out.", "The remaining notes are on the crystal's structure and ground state.", "In our tests on oxides, the gap in r²SCAN with a U missed measured ones by 0.5 eV on average, and was about as often too wide as too narrow.", "r²SCAN+U can choose the wrong magnetic order, or give one to a crystal that really has none."], "caution": "Some of these results are doubtful; see the notes after them.", "values": {"electron_mass_mₑ": 2.2, "electron_masses_by_direction_mₑ": {"in the ab plane": 1.8, "along c": 4.5}, "electron_density_of_states_mass_mₑ": 3.3, "effective_density_of_conduction_states_at_300_K_per_cm3": 1.5e+20, "distance_to_the_next_conduction_band_of_its_spin_eV": 0.0, "hole_mass_mₑ": 16, "hole_masses_by_direction_mₑ": {"in the ab plane": 12, "along c": 47}, "hole_density_of_states_mass_mₑ": 18, "effective_density_of_valence_states_at_300_K_per_cm3": 2e+21, "distance_to_the_next_valence_band_of_its_spin_eV": 0.0}, "structure": {"cell": {"a": 4.709, "c": 9.357}, "sites": [["Cr", "2a", 0, 0, 0], ["Zr", "2a", 0, 0, 0.3304], ["Sb", "2a", 0, 0, 0.6658], ["O", "4c", 0.186, 0.186, 0.832], ["O", "4c", 0.1981, 0.1981, 0.5068], ["O", "4c", 0.2007, 0.2007, 0.1618]], "relaxed_in": "r²SCAN+U (U = 1 eV on Cr)", "starting_structure": "a calculated one from the Alexandria database"}, "ground_state": {"method": "r²SCAN+U", "program": "dft", "energy_above_hull_meV_per_atom": 43, "magnetic_order": "antiferromagnetic"}, "notes_on_the_results": {"notes": ["The magnetic cell is twice as large as the crystal's primitive cell. That folds the bands, so the next band can be the same one, brought from another wavevector."], "on_the_method": {"known_error": "We have no test on magnets or on bands as narrow as its holes', whose masses depend strongly on the functional and the U, and whose real carriers often hop as small polarons."}}, "run_times": {"this_property": ["r²SCAN+U single point with band energies, 6 runs (36 atoms, 100 k-points, spin-polarised): from 51 s (bands at 20 k-points) to 5.5 min (bands at 320 k-points) on 16 vCPUs (AMD EPYC), summing to 21 min.", "BoltzTraP2, band interpolation and Boltzmann transport (36 atoms, 18 bands, 333 irreducible k-points): 12 s on 4 vCPUs (Intel Xeon).", "Together these used 5.5 vCPU-hours."]}}